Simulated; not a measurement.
{"formula": "BaCa3Ir", "space_group": "Pm-3m", "property": "electric field gradients and quadrupole couplings", "method": {"name": "r²SCAN", "program": "dft", "known_error": "These runs use the DFT code's usual PAW data, as the ground state did."}, "notes": ["The gradients are for atoms at rest. Vzz is the tensor's principal value of largest size. A coupling is the size of eQVzz/h, for the isotope's tabulated quadrupole moment Q (Stone, IAEA, INDC(NDS)-0833, 2021).", "Spin–orbit coupling is left out, which can move the gradients at and beside Ir. In our tests it moved some heavy elements' by next to nothing, and Bi's in Bi₂Se₃ by over half.", "The remaining notes are on the crystal's structure and ground state.", "r²SCAN can give a metal moments that are too large, or that the real one lacks, and can choose the wrong order."], "caution": "Some of these results are doubtful; see the notes after them.", "structure": {"cell": {"a": 5.688}, "sites": [["Ba", "1a", 0, 0, 0], ["Ca", "3c", 0, 0.5, 0.5], ["Ir", "1b", 0.5, 0.5, 0.5]], "relaxed_in": "r²SCAN", "starting_structure": "a calculated one from the Alexandria database"}, "values": {"sites": {"Ba": {"Vzz_1e21_V_per_m2": -0.71, "asymmetry": 0.0, "isotope": "137Ba", "quadrupole_coupling_size_MHz": 4.03, "highest_NQR_line_MHz": 2.01}, "Ca": {"Vzz_1e21_V_per_m2": -5.3, "asymmetry": 0.03, "Vzz_axis": "along ⟨100⟩ (towards a neighbouring Ir)", "isotope": "43Ca", "quadrupole_coupling_size_MHz": 5.23, "highest_NQR_line_MHz": 1.12}, "Ir": {"Vzz_1e21_V_per_m2": -1.56, "asymmetry": 0.0, "isotope": "191Ir", "quadrupole_coupling_size_MHz": 30.7, "highest_NQR_line_MHz": 15.4}}}, "ground_state": {"method": "r²SCAN", "program": "dft", "energy_above_hull_meV_per_atom": null, "magnetic_order": "antiferromagnetic"}, "notes_on_the_results": {"notes": ["Among the atoms of Ca, Vzz lies along 3 different directions.", "The gradient at Ir is less sure than the known error says.", "At Ba and Ir, a coarser mesh of k-points may change the gradient by up to a quarter, or by 0.04 × 10²¹ V/m² where it is small.", "The gradients are those of the magnetic state, whose order, uneven filling of the orbitals or slight distortion can give a site a gradient or an asymmetry that the structure's symmetry forbids. Where it makes a site's atoms differ, the largest is given. Vzz runs from −5.30 to −5.08 at Ca and from −1.56 to +0.73 at Ir. An NQR line leaves out the hyperfine field of that order, which would split it.", "The remaining notes are on the crystal's structure and ground state.", "In its magnetic order, a distortion shifts atoms by up to 0.02 Å, which is averaged out in the structure that is given.", "We don't give the energy above the hull, which is in doubt."]}, "run_times": {"this_property": ["r²SCAN single point with electric field gradients (20 atoms, 256 k-points, spin-polarised): 9.9 min on 16 vCPUs (Intel Xeon).", "r²SCAN single point with electric field gradients on a coarser k-mesh as a check (20 atoms, 144 k-points, spin-polarised): 5.8 min on 4 vCPUs (Intel Xeon).", "Together these used 3.0 vCPU-hours."]}}